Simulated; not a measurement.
{"formula": "CuCrO2", "space_group": "R-3m", "property": "relaxed structure and ground state", "method": {"name": "rVV10", "program": "VASP 6.6.1", "in_general": "The crystal is relaxed with density functional theory in VASP, a plane-wave PAW code, using rVV10, a nonlocal van der Waals functional, with spin. DFT starts from a learned potential's guess (PET-MAD or PET-OMat) where that lies near the starting structure, and from the starting structure too where the guess goes far. A few collinear magnetic orders are tried wherever a moment survives, and the relaxation keeps the starting symmetry unless such an order lowers it. All this is at 0 K, for perfectly ordered crystals, without zero-point energy, spin–orbit coupling or a Hubbard U. VASP gives the energies, forces and stresses, and our own optimiser moves the atoms and the cell, with the stress corrected for the finite cutoff.", "caveats": ["This functional's exchange is a GGA's, which makes a magnetic insulator's gap far too narrow, or closes it. In our test rev-vdW-DF2 gave NiCl₂ 1.0 eV, where HSE06 gave 4.2."]}, "notes": ["This functional's exchange is a GGA's, which makes a magnetic insulator's gap far too narrow, or closes it. In our test rev-vdW-DF2 gave NiCl₂ 1.0 eV, where HSE06 gave 4.2."], "caution": "Some of these results are doubtful; see the notes after them.", "values": {"volume_Å3_per_atom": 11.18, "density_g_per_cm3": 5.48, "formation_energy_eV_per_atom": -1.6, "band_gap_eV": 1.49, "least_direct_gap_eV": 1.64, "magnetic_order": "antiferromagnetic", "net_spin_moment_μB_per_formula_unit": 0.0, "largest_atomic_spin_moment_μB": 2.32}, "structure": {"cell": {"a": 2.982, "c": 17.424}, "sites": [["Cu", "3a", 0, 0, 0], ["Cr", "3b", 0, 0, 0.5], ["O", "6c", 0, 0, 0.1072]], "relaxed_in": "rVV10", "starting_structure": "a measured one from the Crystallography Open Database", "before_relaxation": {"space_group": "R-3m", "cell": {"a": 2.973, "c": 17.1}, "sites": [["Cu", "3a", 0, 0, 0], ["Cr", "3b", 0, 0, 0.5], ["O", "6c", 0, 0, 0.1079]]}}, "measured": ["Measured at an unlisted temperature: a = 2.973 Å and c = 17.100 Å (Zeitschrift für Kristallographie 211, 482, 1996; COD 8104066). The relaxed volume is 2.5% larger. In the measured cell, the relaxed fractional coordinates put every atom within 0.02 Å of its measured place."], "notes_on_the_results": {"notes": ["Relaxed CuCrO₂: space group R-3m, 4 atoms in the primitive cell, 11.18 Å³ per atom, 5.48 g/cm³", "Neighbours: Cu has 2 O at 1.87 Å (180° apart). Cr has 6 O at 2.01 Å [CrO₆ octahedron, angles 84 to 96°]. O has 1 Cu at 1.87 Å and 3 Cr at 2.01 Å. The shortest Cu–Cu distance is 2.98 Å, Cr–Cr 2.98 Å and Cu–Cr 3.38 Å.", "Formation energy: −1.600 eV per atom, from fcc Cu (space group Fm-3m), antiferromagnetic bcc Cr (space group Im-3m) and O₂ molecules.", "Magnetism: antiferromagnetic, with no net moment. Spins are opposed in 2/3 of the Cr–Cr pairs at 2.98 Å. The moments within atomic spheres, whose radii are about 0.4 of each atom's shortest bond and so grow with it, are Cr ±2.32 μB.", "This is the lowest state found from ten collinear starts. On the structure relaxed from parallel spins, rougher runs with fewer k-points give the states these energies in meV per Cr, by the share of Cr–Cr pairs that are opposed: 2/3 at 3.02 Å, 1/3 at 5.24 Å and 1/3 at 6.00 Å, −32; this order (2/3 at 3.02 Å, 1/3 at 5.24 Å and 2/3 at 6.00 Å), −32; 2/3 at 3.02 Å, 1/3 at 5.24 Å and half at 6.00 Å, −32; 2/3 at 3.02 Å, 2/3 at 5.24 Å and half at 6.00 Å, −30; parallel, 0. With each relaxed and with the full k-points, this state lies 48 meV per Cr below parallel spins. The list leaves out further states, from −30 up.", "By our own fit to the orders' energies, the Cr–Cr pairs at 3.02 Å favour opposed spins, yet this order has 1/3 of them parallel. So a non-collinear order, which this search leaves out, is likely to be lower on the undistorted crystal, although this order's distortion can make up for that.", "This order strains the crystal by up to 0.7% and shifts atoms by up to 0.03 Å, which is averaged out in the structure above.", "Band gap (rVV10): 1.49 eV, indirect. The least direct gap is 1.64 eV. That is in the zone of the magnetic cell, which is 4 times as large as the crystal's primitive cell and folds its bands."]}, "run_times": {"this_calculation": ["VASP, rVV10 single point, 11 runs: from 18 s (4 atoms, 108 k-points, spin-polarised, light settings) to 3.9 min (8 atoms, 512 k-points, spin-polarised) on 16 vCPUs, summing to 8.9 min.", "VASP, rVV10 single point, 8 runs (16 atoms, spin-polarised): from 62 s (64 k-points, light settings) to 5.2 min (256 k-points) on 32 vCPUs, summing to 18 min.", "The learned potential PET-OMat, finite-difference Hessian to precondition DFT's relaxation, 4 runs: from 8 s (8 atoms) to 11 s (16 atoms) on 4 vCPUs (Intel Xeon), summing to 39 s.", "VASP, rVV10 relaxation, 2 runs (spin-polarised): 71 s (4 atoms, 108 k-points, 3 steps) and 3.5 min (8 atoms, 60 k-points, 5 steps) on 16 vCPUs.", "VASP, rVV10 relaxation, 2 runs (16 atoms, spin-polarised, 5 steps): 4.0 min (36 k-points) and 5.2 min (30 k-points) on 32 vCPUs.", "VASP, rVV10 single point with band energies (16 atoms, 256 k-points, bands at 191 k-points, spin-polarised): 15 min on 32 vCPUs (Intel Xeon).", "Together these used 26 vCPU-hours."]}}